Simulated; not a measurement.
{"property": "binding energies and charge levels of a defect pair", "host": "wurtzite ZnO", "formula": "ZnO", "space_group": "P6_3mc", "defect": "Ag on a site of Zn next to In on a site of Zn", "symbol": "Ag_Zn–In_Zn", "method": "The defects' values and the gaps are calculated by DFT, and not measured. The main ones are the hybrid HSE06's, with PBE0's and r²SCAN's beside them where those were obtained. The program is the DFT code, a plane-wave PAW code, at 420 eV, with one mean-value k-point in each supercell. In every functional the cell is held at r²SCAN's lattice, and the host's sites and the distances between them are r²SCAN's. At each charge r²SCAN relaxed many starts in the small cell (sites, bonds made or broken, spins and random moves), and the best of those in the main cell. HSE06 then relaxed the best few at the charges that might be stable, with further starts where a carrier might settle on one atom. PBE0, whose gap is wider, relaxed HSE06's lowest states again. Charged cells have Kumagai and Oba's correction (Phys. Rev. B 89, 195205), by our own code, with the static permittivity. Band edges are the perfect crystal's in the same functional, a hybrid's from a coarse mesh plus r²SCAN's change to a fine one, and they aren't shifted to the measured gap. As a check of the size, r²SCAN's lowest structures were relaxed again in the large cell. There is no spin–orbit coupling, dispersion term or vibrational energy. Each run's spin is collinear and fixed. Open shells with no net spin were tried only on dangling bonds in a covalent crystal, or where some moments had turned over by themselves. Holes on separate anions were mostly tried only with parallel spins, so their net spin is undecided.", "known_error": "Against 60 measured levels of pairs, most of them in Si and none a deep one in an oxide, this method's HSE06 missed by 0.09 eV on average and by at most 0.42, so close levels or spins may be in the wrong order, and 14 of the 60 came out metastable or at or beyond a band's edge. Against 18 measured binding energies HSE06 missed by 0.21 eV on average and by at most 0.74, nearly always binding too strongly. Other functionals' values weren't checked against measurements. Levels in wide-gap oxides and nitrides are probably less sure, since they move with the share of exact exchange. The large cell moved about 95% of r²SCAN's levels and bindings by 0.09 eV or less, though it tends to move a layered host's further. Searching 61 defects again, with three times the random moves, found a lower state in HSE06 for 5 of them, by 0.2 to 0.5 eV, and at 7 of 183 stable charges.", "definitions": "The two parts are nearest neighbours of their kinds of site, and an interstitial lies beside its partner or on an atom beside it. A binding energy is the separate parts' energy less the pair's, so it's positive where they attract. At a fixed charge the parts share it in the cheapest way that their counted states allow, which may leave a hole (h⁺) or an electron (e⁻) to the crystal. At a given Fermi level each has its own stable charge, and electrons come and go at that level. A neutral defect is the lowest of its neutral state and its charged ones with their carriers given to the crystal, at the band's edge or self-trapped. Each charge has the lowest sites, shape and spin that were found for it, so a level may join states on unlike sites. Levels are thermodynamic. Stable charges, structures and unlabelled values are HSE06's. A level at or just beyond an edge is of a localised state, and may lie inside the real gap, above all where HSE06's is too narrow. Another functional's values are for the same charges, from its own valence band, and may lie outside its own gap. They're left out where no such state was obtained in it, or its lowest isn't counted. A state isn't counted if a carrier has over 30% of its weight spread on the far half of the atoms, so shallow, hydrogen-like levels are missing, and such a donor or acceptor shows as charged across the gap. Nor is one in which the host breaks down at an extreme charge, by joining its anions with more holes than the parts bring or by further atoms leaving their sites, though most that have a milder charge's shape do count, as do most pairs with v_O at +2. Such states weren't searched in full. A state's energy is its cell's less the perfect cell's, with its electrons exchanged at the valence band's top and no reservoir for its atoms. Its nearest atoms are in Å from its middle. An atom's moment is the spin in its share of the cell, which can be a neighbour's dangling bond's. A small v is a vacancy.", "notes_with_values_in_HSE06_unless_they_name_another_method": [], "band_gap_eV": {"HSE06": 2.53, "PBE0": 3.21, "r2SCAN": 1.24}, "binding_energies": {"at_fixed_charge": [{"reaction": "Ag_Zn(0) + In_Zn(+1) → Ag_Zn–In_Zn(+1)", "binding_eV": {"HSE06": 0.15, "PBE0": 0.14, "r2SCAN": 0.14, "r2SCAN_in_the_large_cell": 0.13}}, {"reaction": "Ag_Zn(-1) + In_Zn(+1) → Ag_Zn–In_Zn(0)", "binding_eV": {"HSE06": 0.51, "PBE0": 0.51, "r2SCAN": 0.48, "r2SCAN_in_the_large_cell": 0.48}}], "by_fermi_level_in_HSE06": [{"fermi_level": "the valence band's top", "reaction": "Ag_Zn(+1) + In_Zn(+1) + e⁻ → Ag_Zn–In_Zn(+1)", "binding_eV": {"HSE06": -0.13}}, {"fermi_level": "mid-gap", "reaction": "Ag_Zn(-1) + In_Zn(+1) → Ag_Zn–In_Zn(0)", "binding_eV": {"HSE06": 0.51}}, {"fermi_level": "the conduction band's bottom", "reaction": "Ag_Zn(-1) + In_Zn(+1) → Ag_Zn–In_Zn(0)", "binding_eV": {"HSE06": 0.51}}], "between_neutral_defects_in_HSE06": {"binding_eV": {"HSE06": 1.9}, "with_their_carriers_in_the_crystal": ["In_Zn(+1)"]}, "further_apart_in_r2SCAN": {"charge": 0, "about": "Some pairings beyond nearest neighbours, on the nearest pair's kinds of site, each relaxed once at its spin, with no search. A negative energy means that it's bound more strongly.", "pairings": [{"sites_apart_Å": 4.56, "energy_above_the_nearest_pair_eV": {"r2SCAN": 0.15}}, {"sites_apart_Å": 4.56, "energy_above_the_nearest_pair_eV": {"r2SCAN": 0.16}}]}}, "stable_charges_in_HSE06": [1, 0], "charge_transition_levels": [{"transition": "(+1/0)", "above_valence_band_eV": {"HSE06": 0.78, "PBE0": 1.14, "r2SCAN": 0.15, "r2SCAN_in_the_large_cell": 0.15}, "below_conduction_band_in_HSE06_eV": 1.75}], "parts_alone": {"Ag_Zn": {"stable_charges_in_HSE06": [1, 0, -1], "charge_transition_levels": [{"transition": "(+1/0)", "above_valence_band_eV": {"HSE06": 0.28, "PBE0": 0.62, "r2SCAN": -0.09, "r2SCAN_in_the_large_cell": -0.07}, "below_conduction_band_in_HSE06_eV": 2.25}, {"transition": "(0/-1)", "above_valence_band_eV": {"HSE06": 1.14, "PBE0": 1.5, "r2SCAN": 0.49, "r2SCAN_in_the_large_cell": 0.5}, "below_conduction_band_in_HSE06_eV": 1.39}]}, "In_Zn": {"stable_charges_in_HSE06": [1], "charge_transition_levels": []}}, "states": [{"method": "HSE06", "charge": 2, "stable_for_fermi_levels_eV": null, "net_spin_μB": 2, "structure": "One Ag lies on a 4-fold site of Zn, with 4 O at 2.08 to 2.20 Å. One In lies on a 4-fold site of Zn, with 4 O at 2.03 to 2.06 Å. Those two atoms are 3.35 Å apart. Its largest moments, in μB, are 0.59 on Ag, 0.42 on O, 0.37 on O and 0.37 on O.", "energy_eV": {"HSE06": -6554.404}, "of_which_Kumagai_Oba_correction_eV": 1.057}, {"method": "HSE06", "charge": 1, "stable_for_fermi_levels_eV": [0.0, 0.78], "net_spin_μB": 1, "structure": "One Ag lies 0.40 Å from a 4-fold site of Zn, with 4 O at 2.06 to 2.38 Å. One In lies on a 4-fold site of Zn, with 4 O at 2.01 to 2.06 Å. Those two atoms are 3.55 Å apart. Its largest moments, in μB, are 0.45 on Ag, 0.18 on O, 0.15 on O and 0.14 on O.", "energy_eV": {"HSE06": -6554.662}, "of_which_Kumagai_Oba_correction_eV": 0.349, "nearest_atoms": ["Ag 0.96 1.50 -0.05", "In -0.96 -1.50 0.05", "O -1.07 0.40 -0.63", "O 0.71 -2.51 -0.56", "O -2.65 -2.49 -0.56", "O -0.96 -1.50 2.11", "O 0.57 3.46 -0.57", "O 2.45 0.15 -0.56", "O 0.69 1.31 2.11"]}, {"method": "HSE06", "charge": 0, "stable_for_fermi_levels_eV": [0.78, 2.53], "net_spin_μB": 0, "structure": "One Ag lies on a 4-fold site of Zn, with 4 O at 2.25 to 2.36 Å. One In lies on a 4-fold site of Zn, with 4 O at 2.01 to 2.06 Å. Those two atoms are 3.41 Å apart.", "energy_eV": {"HSE06": -6553.882}, "of_which_Kumagai_Oba_correction_eV": 0, "nearest_atoms": ["Ag 0.00 0.97 1.40", "In 0.00 -0.97 -1.40", "O 0.00 -1.25 0.59", "O 0.00 0.97 -2.04", "O -1.69 -1.96 -2.04", "O 1.69 -1.96 -2.04", "O 0.00 0.87 3.65", "O -1.84 1.94 0.50", "O 1.84 1.94 0.51"], "next_state_found": {"method": "HSE06", "higher_by_eV": {"HSE06": 0.03}, "net_spin_μB": 0, "structure": "One Ag lies on a 4-fold site of Zn, with 4 O at 2.23 to 2.35 Å. One In lies on a 4-fold site of Zn, with 4 O at 2.00 to 2.08 Å. Those two atoms are 3.31 Å apart."}}], "search": {"charges_tried": [-2, -1, 0, 1, 2, 3], "r2SCAN_relaxations_in_the_small_cell": 293, "r2SCAN_relaxations_in_the_main_cell": 29, "HSE06_relaxations": 10}, "host_crystal": {"lattice": "relaxed in r²SCAN", "primitive_cell_Å": ["3.2351 0.0000 0.0000", "-1.6176 2.8017 0.0000", "0.0000 0.0000 5.2112"], "atoms_Å": ["Zn 0.0000 1.8678 5.2096", "Zn 1.6176 0.9339 2.6040", "O 0.0000 1.8678 1.9767", "O 1.6176 0.9339 4.5823"], "static_permittivity_in_r2SCAN_xx_yy_zz": [8.8, 8.8, 9.7], "supercells": {"small": {"atoms": 72, "nearest_image_Å": 10}, "main": {"atoms": 140, "nearest_image_Å": 12.4, "matrix": [[2, 4, -1], [1, -3, -1], [-4, -3, -1]], "k_point": [0.23, -0.23, 0.25]}, "large": {"atoms": 280, "nearest_image_Å": 16}}}, "run_times": ["search of many r²SCAN relaxations, four at a time, in the small cell, 9 runs (72 atoms): 511 to 1,719 s each on 16 vCPUs (AMD EPYC).", "r²SCAN relaxation, in the main cell, 34 runs: 40 to 271 s each on 8 vCPUs (AMD EPYC, Intel Xeon).", "HSE06 band edges, in the primitive cell (4 atoms): 8 s on 32 vCPUs (AMD EPYC).", "r²SCAN band edges, in the primitive cell, 2 runs (4 atoms): 5 to 10 s each on 32 vCPUs (AMD EPYC).", "HSE06 relaxation, in the main cell, 11 runs: 5 to 18 s each on one H100.", "r²SCAN relaxation, in the large cell: 57 s on 32 vCPUs (AMD EPYC).", "r²SCAN relaxation, in the large cell, 2 runs: 6 to 11 s each on one H100.", "PBE0 relaxation, in the main cell, 3 runs: 5 to 9 s each on one H100.", "PBE0 band edges, in the primitive cell (4 atoms): 7 s on 32 vCPUs (AMD EPYC)."]}